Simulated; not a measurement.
{"formula": "AuSe6Cl2", "space_group": "P-1", "property": "refractive index and optical absorption", "method": {"name": "r²SCAN+rVV10 by independent particles, moved to HSE06's gap, without excitons, local fields, phonons or spin–orbit coupling", "program": "dft", "known_error": "We have no test on magnets, and in our tests on 54 other crystals with direct gaps over 1.2 eV, it missed the refractive index measured below the gap by 3% on average."}, "notes": ["Spin–orbit coupling, which is left out, may change the gap and this spectrum.", "The onsets share the error of HSE06's gap. We have no test on such magnets, and in our tests on 44 magnetic insulators of 3d metals HSE06 missed the measured gap by 0.7 eV on average.", "The remaining notes are on the crystal's structure and ground state.", "A non-collinear magnetic order, of which none was calculated, may be lower.", "Without a U, the gap in r²SCAN+rVV10 of a compound with moments on an open d shell can be several times too narrow.", "r²SCAN+rVV10 can choose the wrong magnetic order, or give one to a crystal that really has none."], "caution": "Some of these results are doubtful; see the notes after them.", "structure": {"cell": {"a": 4.242, "b": 7.648, "c": 7.933, "alpha": 67.97, "beta": 84.12, "gamma": 85.08}, "sites": [["Au", "1a", 0, 0, 0], ["Se", "2i", 0.051, 0.5235, 0.7645], ["Se", "2i", 0.1824, 0.7273, 0.2808], ["Se", "2i", 0.1564, 0.2254, 0.478], ["Cl", "2i", 0.4011, 0.866, 0.8318]], "relaxed_in": "r²SCAN+rVV10", "starting_structure": "a calculated one, made by putting other elements into a structure from the Materials Project or the Crystallography Open Database and relaxing it with the learned potential PET-OMat"}, "values": {"refractive_index_at_long_wavelengths": 2.98, "electronic_permittivity": 8.9, "refractive_index_at_589_nm": 2.84, "refractive_index_at_589_nm_by_polarisation": {"at 17° from a": 2.33, "at 24° from c": 3.03, "at 45° from b": 3.15}, "birefringence_at_long_wavelengths": 0.965, "birefringence_at_589_nm": 0.817, "abbe_number": null, "onset_of_direct_absorption_at_1_per_μm_eV": 1.15, "onset_above_band_gap_eV": 0.1, "onset_of_direct_absorption_at_10_per_μm_eV": 1.15, "direct_absorption_at_589_nm_per_μm": 16, "efficiency_of_an_ideal_solar_cell_0.5_μm_thick_by_direct_absorption_percent": 23.0}, "ground_state": {"method": "r²SCAN+rVV10", "program": "dft", "energy_above_hull_meV_per_atom": 46, "magnetic_order": "antiferromagnetic"}, "notes_on_the_results": {"notes": ["Every transition is moved up by 0.65 eV, which makes the least direct gap 1.15 eV, as in HSE06. The band gap in HSE06 is 1.04 eV, and without phonons nothing is absorbed between the two.", "The transition across r²SCAN+rVV10's least direct gap is weak: its Kane energy 2|p|²/m is 0.22 eV, as a mean over polarisations. The first transition at that point whose mean Kane energy is 1 eV or more lies 2.68 eV higher. But absorption is strong just above that gap, so the transition across the least direct gap doesn't describe the edge.", "Up to 8 eV, the mean ε₂, smoothed by 0.1 eV, has peaks of 9.5 at 1.2 eV and 8.5 at 4.3 eV.", "Light of 589 nm lies above the direct gap, so the index there is the real part of a complex one, which we haven't tested and which can change fast with the wavelength. The mean index doesn't rise from 656 nm to 486, where it is 3.12 and 2.87, so it has no Abbe number.", "Sunlight (AM1.5G) offers 45.9 mA/cm² above the band gap of 1.04 eV, of which a film 500 nm thick on a mirror, with no reflection at its front, absorbs 33.5 by direct transitions. With only the radiative loss of a perfect absorber with that gap, a film's efficiency would be 23.0%. That is as uncertain as the absorption near the edge.", "The shift exceeds the gap that it corrects, so the strength of the absorption near the edge is uncertain. Where that absorption is strong, the index is uncertain too, even at long wavelengths. In a magnet one shift for all transitions is crude, and those within an ion's own shell, which colour many such crystals, are missing. Local fields would lower the index and the absorption most for light polarised perpendicular to its chains. If p, d or f levels of Au form a band edge, spin–orbit coupling mixes them, which can brighten a weak or forbidden transition, though not one that parity forbids."]}, "run_times": {"this_property": ["HSE06 single point with band energies (18 atoms, 3×3×3 k-mesh, bands at 12 k-points, spin-polarised): 38 s on 32 vCPUs (AMD EPYC).", "r²SCAN+rVV10 single point with independent-particle optics (18 atoms, 100 k-points, 215 bands, k·p interpolation between the k-points, spin-polarised): 68 s on 16 vCPUs (AMD EPYC).", "r²SCAN+rVV10 single point with independent-particle optics (18 atoms, 100 k-points, 1 k-point for the optics, 28 empty bands, spin-polarised): 78 s on 16 vCPUs (Intel Xeon).", "Together these used 59 vCPU-minutes."]}}